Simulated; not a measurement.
{"formula": "Cr6MnFe", "space_group": "P4/mmm", "property": "relaxed structure and formation energy", "method": {"name": "r²SCAN", "program": "dft", "known_error": "On magnetic metals in our tests, it missed measured formation enthalpies by 0.08 eV per atom and volumes by 2% on average. Its competing phases and elements may have used any of our builds. Put on one zero, their energies agreed within 0.13 meV per atom in nine of ten, but about one magnetic run in fifty ended in another state."}, "notes": ["A learned potential took the relaxation's first steps, and DFT finished it. No distortion of lower symmetry was looked for, except any that an order of spins or orbitals brings, so the crystal may be unstable against one.", "The hull is built from a list of measured and predicted phases of these elements, in the same method. Most of those were relaxed by a learned potential and then loosely by DFT, which in a few left the potential's cell as it was.", "In our tests the cohesive energies of 22 transition metals missed by 0.4 eV per atom on average, and a compound carries its elements' errors in proportion.", "The states at the Fermi level are averaged over about 0.1 eV.", "A label such as Cr1 counts that element's sites, in the structure's order.", "Our list of phases has no other structure of this formula, so none was compared.", "r²SCAN puts the magnetic metals Cr, Fe and Co too low in energy beside many of their compounds, so one that has been made can seem unstable, most of all where that element is among its competing phases. In our tests, the formation energies of CoSb, Co₂P, Zr₂Co, HfCo₂, FeGe, FeSi and Cr₃Si lay about 0.1 to 0.2 eV per atom above measured ones, but those of Pt's alloys with Cr or Fe (CrPt₃, FePt, FePt₃ and Fe₃Pt) lay about as far below.", "r²SCAN can give a metal moments that are too large, or that the real one lacks, and can choose the wrong order.", "r²SCAN's large moments on Cr made several metals' volumes over 5% too large in our tests."], "structure": {"cell": {"a": 4.168, "c": 5.893}, "sites": [["Cr", "1a", 0, 0, 0], ["Cr", "1d", 0.5, 0.5, 0.5], ["Cr", "4i", 0, 0.5, 0.247], ["Mn", "1b", 0, 0, 0.5], ["Fe", "1c", 0.5, 0.5, 0]], "relaxed_in": "r²SCAN", "before_relaxation": {"source": "a calculated one from the Open Quantum Materials Database", "space_group": "P4/mmm", "cell": {"a": 4.004, "c": 5.664}, "sites": [["Cr", "1a", 0, 0, 0], ["Cr", "1d", 0.5, 0.5, 0.5], ["Cr", "4i", 0, 0.5, 0.2531], ["Mn", "1b", 0, 0, 0.5], ["Fe", "1c", 0.5, 0.5, 0]]}}, "values": {"formation_energy_eV_per_atom": 0.124, "energy_above_hull_meV_per_atom": 124, "cohesive_energy_eV_per_atom": 3.48, "band_gap_eV": 0.0, "states_at_fermi_level_per_eV_per_atom": 0.36, "unenhanced_sommerfeld_coefficient_mJ_per_K2_per_mol_of_atoms": 0.85, "density_g_per_cm3": 6.86, "volume_Å3_per_atom": 12.79, "magnetic_order": "ferrimagnetic", "kind_of_order_is_decided_in_this_method": true, "net_moment_μB_per_formula_unit": 1.08, "dimensions_of_bonding": 3, "is_polar": false, "nearest_neighbours_Å": {"Cr–Cr": 2.54, "Cr–Fe": 2.54, "Cr–Mn": 2.56}, "neighbours": {"Cr1": "8 Cr at 2.54 Å, 2 Mn at 2.95 Å and 4 Fe at 2.95 Å", "Cr2": "8 Cr at 2.56 Å, 2 Fe at 2.95 Å and 4 Mn at 2.95 Å", "Cr3": "10 Cr (4 at 2.54 to 2.56 and 6 at 2.91 to 2.98 Å), 2 Fe at 2.54 Å and 2 Mn at 2.56 Å", "Mn": "14 Cr (8 at 2.56 and 6 at 2.95 Å)", "Fe": "14 Cr (8 at 2.54 and 6 at 2.95 Å)"}, "lowest_mixture_of_other_formulas": [{"formula": "Cr", "share_of_atoms": 0.75}, {"formula": "Fe", "share_of_atoms": 0.125}, {"formula": "Mn", "share_of_atoms": 0.125}], "energy_above_that_mixture_meV_per_atom": 124}, "notes_on_the_results": {"notes": ["The formation energy is relative to antiferromagnetic bcc Cr, antiferromagnetic δ-Mn (lower in r²SCAN than its usual form) and ferromagnetic bcc Fe."]}, "run_times": {"relaxation_and_ground_state": ["The learned potential PET-OMat, first guess at the structure, which DFT may not use (8 atoms): 10 s on 4 vCPUs (AMD EPYC).", "r²SCAN single point, 3 runs (8 atoms, spin-polarised): from 27 s (96 k-points) to 5.4 min (392 k-points, light settings) on 4 vCPUs (AMD EPYC), summing to 6.3 min.", "r²SCAN relaxation, 3 runs (spin-polarised): from 21 s (8 atoms, 400 k-points, 11 steps) to 66 s (16 atoms, 490 k-points, 10 steps) on 16 vCPUs (AMD EPYC), summing to 2.4 min.", "r²SCAN single point, 61 runs (8 atoms, spin-polarised): from 11 s (392 k-points, light settings) to 69 s (490 k-points, light settings) on 4 vCPUs (AMD EPYC), summing to 29 min.", "r²SCAN single point, 11 runs (16 atoms, spin-polarised): from 14 s (250 k-points, light settings) to 42 s (245 k-points, light settings) on 16 vCPUs (AMD EPYC), summing to 5.1 min.", "r²SCAN single point with band energies (8 atoms, 864 k-points, bands at 207 k-points, spin-polarised): 17 s on 16 vCPUs (AMD EPYC).", "Together these used 4.4 vCPU-hours."]}}